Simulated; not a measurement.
{"formula": "VPd8", "space_group": "I4/mmm", "property": "magnetocrystalline anisotropy and orbital moments", "method": {"name": "r²SCAN with spin–orbit coupling, in the projected form, by second variation, summed by tetrahedra", "program": "dft", "known_error": "On 20 ferromagnetic metals in our tests, given their measured structures and orders, it had the measured easy direction for 16 and the anisotropy constant within a factor of two for 10, but another order can reverse its sign. r²SCAN has no unique form for spins that can tilt. On 60 random magnets with small cells, in the DFT code but with smearing, older PAW data and coarser k-meshes, the spin–orbit part in its multicollinear form, which we trust less, differed from the projected form's by a median of 21%, and had the other sign for 6. In the projected form, second variation came within 10% of self-consistent runs for 56 of the 58 of those that had both."}, "notes": ["The anisotropy is for 0 K, and includes the dipolar energy. We haven't tested the orbital moments against measurements.", "An element's sites are numbered as they come in the structure.", "The remaining notes are on the crystal's structure and ground state.", "r²SCAN can give a metal moments that are too large, or that the real one lacks, and can choose the wrong order."], "caution": "The crystal's structure or ground state is in some doubt; see the notes after the results.", "structure": {"cell": {"a": 8.26, "c": 3.865}, "sites": [["V", "2a", 0, 0, 0], ["Pd", "8h", 0.3379, 0.3379, 0], ["Pd", "8i", 0.3287, 0, 0]], "relaxed_in": "r²SCAN", "starting_structure": "a calculated one from the Alexandria database"}, "values": {"anisotropy_constant_MJ_per_m3": 0.1, "anisotropy_energy_meV_per_magnetic_atom": 0.084, "easy_axis": "[0 0.40 1]", "hard_axis": "[0 −0.55 1]", "direction_is_clear_of_the_k_point_error": true, "orbital_moments_μB": {"spins along [0 0.40 1]": {"V": 0.021, "Pd2": 0.011}, "spins along a": {"V": 0.028, "Pd2": 0.006}}}, "ground_state": {"method": "r²SCAN", "program": "dft", "energy_above_hull_meV_per_atom": 0, "magnetic_order": "antiferromagnetic", "kind_of_order_is_decided_in_this_method": false}, "notes_on_the_results": {"notes": ["In the calculated order, spins are opposed in all of the V–V pairs at 3.87 Å. The real crystal's pattern can be another.", "Spin–orbit coupling is added to the collinear state by second variation. In r²SCAN the spin moments within atomic spheres are V ±1.11, Pd2 ±0.03 μB.", "The easiest direction is [0 0.40 1]. Spins along a cost 0.084 meV per magnetic atom more, and along [0 −0.55 1], the hardest, 0.164. The barrier between the first two is K = 0.102 MJ/m³, to within about 0.026 from the k-points and how they are summed. The order has less symmetry than the crystal, and this is for the domain whose spins are reversed by the shortest step along [1 1 −1] and kept by that along [111].", "In meV per magnetic atom, the energy along a less that along [0 0.40 1] is made of +0.100 from spin–orbit coupling in second variation with smearing, −0.015 from removing the smearing and −0.001 from the dipolar fields between the atoms (without a sample's shape). Half the change in each element's spin–orbit energy is V +0.002, Pd +0.117. That splits what two elements cause together equally between them, and would add up to the first part if second order were exact.", "Orbital moments are means over a site's atoms, projected on orthogonalised (Löwdin) atomic orbitals, in second variation, and positive where parallel to the atom's spin.", "The dipolar part is summed over the spin density of the run without spin–orbit coupling. It leaves out each atom's field on itself, taking an atom to be all the points that lie nearest to it.", "In its projected form, r²SCAN sees the spin density only along the direction that is being tested, so a tilt of the spins away from that direction has no exchange field.", "The finest k-mesh has 1,152 points. The directions' energies are summed on it by tetrahedra, which have no smearing but converge more slowly with the k-mesh. The density, the spin and orbital moments and the elements' shares have a Gaussian smearing of 0.1 eV. The PAW data and the cutoff, of 429 eV, are the defaults of the DFT code.", "The remaining notes are on the crystal's structure and ground state.", "The magnetic order is undecided, since the lowest states are too close to rank with confidence."]}, "run_times": {"this_property": ["r²SCAN single point (18 atoms, 144 k-points, spin-polarised): 42 s on 8 vCPUs (Intel Xeon).", "NumPy and SciPy, dipolar sum over the spin density: 5 s on 8 vCPUs (Intel Xeon).", "r²SCAN single point with force-theorem magnetic anisotropy, continued from the converged state (18 atoms, 144 k-points, 1,152-point k-mesh for the non-self-consistent bands, spin-polarised): 8.2 min on 8 vCPUs (Intel Xeon).", "Together these used 72 vCPU-minutes."]}}